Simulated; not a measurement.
{"formula": "Cs2Mn3Te4", "space_group": "Ibam", "property": "relaxed structure and formation energy", "method": {"name": "r²SCAN+rVV10", "program": "dft", "known_error": "On compounds with a large volume per atom in our tests, it missed measured formation enthalpies by 0.06 eV per atom and volumes by 1.7% on average. Its competing phases and elements may have used any of our builds. Put on one zero, their energies agreed within 0.13 meV per atom in nine of ten, but about one magnetic run in fifty ended in another state."}, "notes": ["A learned potential took the relaxation's first steps, and DFT finished it. No distortion of lower symmetry was looked for, except any that an order of spins or orbitals brings, so the crystal may be unstable against one.", "The values with spin–orbit coupling rest on a further run, with no atom moved and the spins started along c. All the others leave it out.", "The hull is built from a list of measured and predicted phases of these elements, in the same method. Most of those were relaxed by a learned potential and then loosely by DFT, which in a few left the potential's cell as it was.", "In our tests the cohesive energies of 22 transition metals missed by 0.4 eV per atom on average, and a compound carries its elements' errors in proportion.", "A label such as Mn1 counts that element's sites, in the structure's order.", "The formation energy is relative to bcc Cs, antiferromagnetic δ-Mn (lower in r²SCAN+rVV10 than its usual form) and trigonal Te.", "Our list of phases has no other structure of this formula, so none was compared.", "Without a U, the gap in r²SCAN+rVV10 of a compound with moments on an open d shell can be several times too narrow.", "With spin–orbit coupling a gap in r²SCAN+rVV10 is usually too narrow, so it needn't be nearer the real one than the gap without.", "r²SCAN+rVV10 can choose the wrong magnetic order, or give one to a crystal that really has none."], "values": {"formation_energy_eV_per_atom": -0.954, "energy_above_hull_meV_per_atom": 0, "cohesive_energy_eV_per_atom": 3.39, "band_gap_eV": 2.01, "gap_is_direct": true, "least_direct_gap_eV": 2.01, "density_g_per_cm3": 5.0, "volume_Å3_per_atom": 34.73, "magnetic_order": "antiferromagnetic", "kind_of_order_is_decided_in_this_method": true, "net_moment_μB_per_formula_unit": 0.0, "formation_energy_with_spin_orbit_eV_per_atom": -0.946, "band_gap_with_spin_orbit_eV": 1.87, "dimensions_of_bonding": 3, "is_polar": false, "nearest_neighbours_Å": {"Mn–Te": 2.71, "Cs–Te": 3.89}, "neighbours": {"Cs": "8 Te (2 at 3.89, 2 at 3.92 and 4 at 3.93 Å) [CsTe₈ cube]", "Mn1": "4 Te at 2.73 Å and 2 Mn at 3.24 Å [MnTe₄ tetrahedron]", "Mn2": "4 Te (2 at 2.71 and 2 at 2.73 Å) and 3 Mn (2 at 3.20 and 1 at 3.24 Å) [MnTe₄ tetrahedron, angles 107 to 115°]", "Te": "3 Mn (1 at 2.71 and 2 at 2.73 Å) and 4 Cs (1 at 3.89, 1 at 3.92 and 2 at 3.93 Å)"}, "lowest_mixture_of_other_formulas": [{"formula": "Cs2MnTe2", "space_group": "Ibam", "share_of_atoms": 0.556, "formation_energy_eV_per_atom": -1.119, "structure_is_from": "the Materials Project"}, {"formula": "MnTe", "space_group": "P4/nmm", "share_of_atoms": 0.444, "formation_energy_eV_per_atom": -0.568, "structure_is_from": "our own calculations"}], "energy_above_that_mixture_meV_per_atom": -80}, "measured": ["Measured at 108 K: a = 6.454 Å, b = 12.752 Å and c = 15.387 Å (Wu and Ibers, Acta Crystallographica C, 1997; COD 2006421). The relaxed volume is 1.3% smaller. In the measured cell, the relaxed fractional coordinates put every atom within 0.06 Å of its measured place.", "Measured: volume 35.18 Å³/atom (108 K, diffraction)."], "structure": {"cell": {"a": 6.39, "b": 12.702, "c": 15.402}, "sites": [["Cs", "8j", 0.2381, 0.3772, 0], ["Mn", "4a", 0, 0, 0.25], ["Mn", "8g", 0, 0.2552, 0.25], ["Te", "16k", 0.2376, 0.1286, 0.148]], "relaxed_in": "r²SCAN+rVV10", "before_relaxation": {"source": "a measured one from the Crystallography Open Database", "space_group": "Ibam", "cell": {"a": 6.454, "b": 12.752, "c": 15.387}, "sites": [["Cs", "8j", 0.2351, 0.3778, 0], ["Mn", "4a", 0, 0, 0.25], ["Mn", "8g", 0, 0.2599, 0.25], ["Te", "16k", 0.2331, 0.1295, 0.1464]]}}, "notes_on_the_results": {"notes": ["Through its 4 Te, Mn1 shares edges with 2 Mn, and corners with 4 Mn (Mn–Te–Mn 110°). Through its 4 Te, Mn2 shares edges with 3 Mn, and corners with 2 Mn (Mn–Te–Mn 110°). That count leaves out Cs.", "The MnTe in the mixture lies 12 meV per atom below its usual form, which is in space group P6_3/mmc (COD 1537607).", "The band gap is direct, at Γ. The valence bands are as high at a point near k = (0, 0.24, 0), to within 0.01 eV. Here k is in the reciprocal axes of the conventional cell."]}, "run_times": {"relaxation_and_ground_state": ["r²SCAN+rVV10 single point, 27 runs (spin-polarised): from 10 s (18 atoms, 24 k-points, light settings) to 30 s (18 atoms, 72 k-points) on 16 vCPUs (AMD EPYC), summing to 6.7 min.", "r²SCAN+rVV10 relaxation, 3 runs (18 atoms, spin-polarised): from 27 s to 41 s (both of those: 24 k-points, 6 steps) on 16 vCPUs (AMD EPYC), summing to 96 s.", "r²SCAN+rVV10 single point with band energies, 4 runs (18 atoms, spin-polarised): from 24 s (12 k-points, bands at 13 k-points) to 63 s (72 k-points, bands at 31 k-points) on 16 vCPUs (AMD EPYC), summing to 3.3 min.", "r²SCAN+rVV10+SOC single point with band energies, 2 runs (18 atoms, 12 k-points): 5.3 min (bands at 13 k-points) and 53 min (with a search for the band edges over many further k-points) on 16 vCPUs (AMD EPYC).", "Together these used 19 vCPU-hours."]}}